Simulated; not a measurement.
{"formula": "ZnGa2S4", "space_group": "I-4", "property": "an insulator's quasiparticle gap, as photoemission measures it", "method": {"name": "a repeat of G₀W₀, starting from the crystal as relaxed in r²SCAN", "program": "VASP 6.6.1", "settings": {"start": "r²SCAN"}, "as_run": ["G₀W₀ was repeated only on a coarser k-mesh and with the smaller bases, with no estimate of the repeat's own error. The corrections for finer meshes and for the largest basis are our DFT code's in both results, and are unchecked."], "by_quantity": ["band gap, least direct gap: G₀W₀ from r²SCAN"], "the_first_calculation_in_general": "One step of many-body perturbation theory corrects a starting functional's band edges for screened exchange and correlation. Excitons, phonons and spin–orbit coupling, which usually lower absorption edges, are left out. Started from r²SCAN it averaged 0.1 eV above 24 simple solids' measured gaps, and started from HSE06 0.3, scattering by 0.2. From r²SCAN, shallow filled d levels left gaps too narrow, by 1.4 eV in CuCl and 0.5 in ZnO, probably partly because our basis is incomplete. Our DFT code calculates the quasiparticle levels. Our own scripts extrapolate them in plane waves and k-points, interpolate the corrections onto the crystal's denser bands, and for heavy atoms may estimate spin–orbit coupling from its effect in r²SCAN."}, "notes": ["VASP repeated G₀W₀ from r²SCAN on the ground state's structure, with its own PAW files, on 16 k-points. VASP also repeated the runs that extrapolate the basis, up to a cutoff of 165 eV in the screening, on a coarse mesh. The corrections for finer meshes and higher cutoffs are our DFT code's."], "caution": "Some of these results are doubtful; see the notes after them.", "structure": {"cell": {"a": 5.311, "c": 10.399}, "sites": [["Zn", "2a", 0, 0, 0], ["Ga", "2b", 0, 0, 0.5], ["Ga", "2c", 0, 0.5, 0.25], ["S", "8g", 0.241, 0.2503, 0.6301]], "relaxed_in": "r²SCAN", "starting_structure": "a calculated one from the Materials Project"}, "values": {"band_gap_by_G₀W₀_from_r²SCAN_in_eV": 4.01, "least_direct_gap_by_G₀W₀_from_r²SCAN_in_eV": 4.01, "excess_of_the_least_direct_gap_over_the_band_gap_by_G₀W₀_from_r²SCAN_in_eV": 0}, "notes_on_the_results": {"notes": ["Band gap by G₀W₀: 4.01 eV with VASP's runs in place of those of our DFT code, against 3.99 from our DFT code alone.", "G₀W₀ was repeated only on a coarser k-mesh and with the smaller bases, with no estimate of the repeat's own error. The corrections for finer meshes and for the largest basis are our DFT code's in both results, and are unchecked."]}, "run_times": {"this_calculation": ["VASP, G₀W₀@r²SCAN quasiparticle energies with their ground state, 4 runs (7 atoms): from 1.7 min (4 k-points, 400 bands, 105 eV screening cutoff) to 4.2 min (16 k-points, 384 bands, 100 eV screening cutoff) on 16 vCPUs, summing to 11 min."]}}